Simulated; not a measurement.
{"what": "The passage of one Ag atom through monolayer 1H-MoS₂ with three empty S columns about one ring.", "series": ["Metals through monolayer 1H-MoS₂ with three empty S columns about one ring (the metal changes)", "Ag through openings in monolayer 1H-MoS₂ (the opening changes)"], "method": "Plane-wave PAW DFT in our DFT code, with a smooth cutoff about 450 eV, Gaussian smearing of 0.01 eV, a dipole correction and a search for lower electronic states at each minimum and top. Structures, and every value that names no other method, are from r²SCAN+rVV10 on Γ alone, at its own lattice constant. The values of HSE06+rVV10, rev-vdW-DF2, RPBE are single points at those structures, and not their own minima or saddles. HSE06's rVV10 has our DFT code's own fitted damping. RPBE has no dispersion. Each value under energies includes the change that r²SCAN+rVV10 gave on a Γ-centred 3×3 k-mesh. The periodic cell is neutral, with one guest, and the sheet free-standing, with no substrate, metal film or field. Energies are static, with no zero-point or thermal terms, and with collinear spin and no spin–orbit coupling.", "search": "The learned potential PET-MAD-S 1.6 proposed the structures: it dropped the atom on up to ten spots of each face (or of one, where they're alike) and put it at 16 random places in the sheet, all within 2.4 Å of the defect's middle, and relaxed 8 ways through, of which 2 had their minima relaxed in DFT. The minima and tops given here were then relaxed in r²SCAN+rVV10, with every atom free and the cell fixed, the tops by a climbing elastic band. The atom was also dropped into the widest channel in r²SCAN+rVV10 itself. The path is the lowest over all those hops, which may be joined through copies by symmetry. Hops that looked far lower than the highest weren't climbed. No path was tried on which the atom stays behind in place of one of the sheet's, so a lower route may exist.", "lab_check": "The barriers are unchecked, as we found no measured one for a metal's passage through a known opening. Against related measurements, mostly on supported sheets or bulk crystals, r²SCAN+rVV10 missed two of our marks. Taking a top under the free atom's energy plus 0.3 eV as passable, it gave 4 of 5 reported outcomes (3 of them inferred with DFT's help), but not the only one that was blocked, Au at bilayer silica. For K on graphene it gave a binding 46% (0.46 eV) stronger, and a height just over 7% lower, than those on graphite, against marks of 25% and 7%. It met our marks on 6 bond lengths in graphene's holes (1.2% off on average; 4 are EXAFS fits of N-doped carbon powders) and on adatoms' sites and magnetism (5 of 6 right, but not Co's site).", "known_errors": "The search can miss a lower path or minimum. A second one, with other random starts and twice the effort, moved 5 of 58 random cases' barriers by over 0.1 eV: one down by 0.4 eV (53%), and four up by 8 to 14%. Another learned potential led DFT to a barrier over 0.1 eV lower in 2 of 27 (by 4 to 5%), and to such a deeper minimum in 1 of 28 (by 7% of its binding). Cells about twice as large moved 10 barriers by 0.05 eV on average (1.5% of their mean, but 45% of the smallest), and their binding energies by up to 7%, though the cases that depend most on the k-mesh weren't among them. In 4 cases VASP, on the same structures, differed by up to 0.02 eV in the barrier (at most 8%) and up to 0.13 eV in the binding energy (29% of that one).", "definitions": "A minimum counts if the guest has pulled none of the sheet's atoms from its place and lies within 3.2 Å of the defect's axis, or else only where no other was found. A landing is the lowest such one that an atom dropped from that side relaxed into, which can lie within the sheet, or at which the proposed paths stopped at over 2.1 Å from the middle on that side, if the way from there has the same top. A barrier is the path's top over that landing, so it leaves out the energy to get away again afterwards. The binding energy is the free atom's and the empty sheet's, less that of the deepest minimum that counts, which needn't lie on the path. A height is over the sheet's middle plane, as that lies about the atom. The solid metal is fcc Ag.", "empty_sheet": {"cell": "Mo27S48", "unstrained_lattice_constant_A": 3.172, "faces_are_alike": true, "widest_straight_channel_radius_to_the_nuclei_A": 1.84, "cell_moment_muB": {"r²SCAN+rVV10": 2.0, "HSE06+rVV10": 2.0, "rev-vdW-DF2": 0.0, "RPBE": 2.0}, "highest_filled_and_lowest_empty_level_from_the_upper_vacuum_eV": {"r²SCAN+rVV10": [-5.76, -5.4], "HSE06+rVV10": [-6.04, -5.14]}, "about": "This is the lowest form that was found from starts near the plain cut. One whose atoms have hopped to other sites could be lower.", "largest_move_as_the_opening_relaxed_A": 0.34}, "free_atom_moment_muB": {"r²SCAN+rVV10": 1.0, "HSE06+rVV10": 1.0, "rev-vdW-DF2": 1.0, "RPBE": 1.0}, "outcome": "In r²SCAN+rVV10 the cell's moment is 1 μB at the upper landing and 3 at the top, so the barrier assumes that the spin changes freely on the way.", "energies": {"barrier_from_above_eV": {"r²SCAN+rVV10": 2.42, "HSE06+rVV10": 1.96, "rev-vdW-DF2": 2.45, "RPBE": 2.99}, "binding_energy_eV": {"r²SCAN+rVV10": 3.34, "HSE06+rVV10": 3.16, "rev-vdW-DF2": 3.18, "RPBE": 2.41}, "top_over_the_free_atom_eV": {"r²SCAN+rVV10": -0.93, "HSE06+rVV10": -1.2, "rev-vdW-DF2": -0.74, "RPBE": 0.58}, "deepest_minimum_over_the_solid_metal_eV": {"r²SCAN+rVV10": -0.18}, "top_over_the_solid_metal_eV": {"r²SCAN+rVV10": 2.24}, "deepest_minimum_over_an_adatom_on_the_perfect_sheet_eV": {"r²SCAN+rVV10": -2.47, "HSE06+rVV10": -2.44, "rev-vdW-DF2": -2.47, "RPBE": -2.25}, "top_over_an_adatom_on_the_perfect_sheet_eV": {"r²SCAN+rVV10": -0.06, "HSE06+rVV10": -0.48, "rev-vdW-DF2": -0.02, "RPBE": 0.74}}, "agreement": {"barrier_from_above": "The 4 functionals span 1.03 eV (43% of r²SCAN+rVV10's value), and agree on the sign.", "binding_energy": "The 4 functionals span 0.93 eV (28% of r²SCAN+rVV10's value), and agree on the sign.", "top_over_the_free_atom": "The 4 functionals span 1.78 eV (191% of r²SCAN+rVV10's value), and differ in sign."}, "rates": {"about": "log₁₀ of the passages a second of an atom at the upper landing, by Arrhenius's law with an assumed, and not calculated, attempt frequency of 10¹³ per second. It leaves out getting away on the far side, and the atom's leaving by easier ways.", "at_100_C": {"r²SCAN+rVV10": -19.7, "HSE06+rVV10": -13.5, "rev-vdW-DF2": -20.1, "RPBE": -27.4, "spread_in_decades": 13.9}, "at_400_C": {"r²SCAN+rVV10": -5.1, "HSE06+rVV10": -1.7, "rev-vdW-DF2": -5.3, "RPBE": -9.4, "spread_in_decades": 7.7}}, "landing_from_above": {"height_A": 2.1, "nearest_neighbours_A": {"Mo": [2.75, 2.75, 2.9]}, "guest_hirshfeld_moment_muB": 0.02, "guest_bader_charge_e": 0.01, "largest_move_of_a_sheet_atom_A": 0.07, "cell_moment_muB": {"r²SCAN+rVV10": 1.0, "HSE06+rVV10": 1.0, "rev-vdW-DF2": 1.0, "RPBE": 1.0}, "highest_filled_and_lowest_empty_level_from_the_upper_vacuum_eV": {"r²SCAN+rVV10": [-5.56, -5.16], "HSE06+rVV10": [-5.82, -5.03]}}, "top_of_the_path": {"height_A": 0.0, "nearest_neighbours_A": {"Mo": [2.5, 2.52, 2.6, 3.11]}, "guest_hirshfeld_moment_muB": 0.18, "guest_bader_charge_e": -0.52, "sheet_bonds_made": ["Mo–S from 3.82 to 2.57 Å", "Mo–S from 3.82 to 2.57 Å"], "largest_move_of_a_sheet_atom_A": 1.19, "cell_moment_muB": {"r²SCAN+rVV10": 3.0, "HSE06+rVV10": 3.0, "rev-vdW-DF2": 1.0, "RPBE": 1.0}, "highest_filled_and_lowest_empty_level_from_the_upper_vacuum_eV": {"r²SCAN+rVV10": [-5.63, -5.29], "HSE06+rVV10": [-5.97, -5.19]}, "energy_of_bending_the_sheet_alone_eV": 2.66}, "path": {"about": "From above to below, in r²SCAN+rVV10, without the finer mesh. Energies count from the landing from above, and the images' include the smearing's entropy.", "steps": [{"minimum_eV": 0.0, "height_A": 2.1, "nearest_neighbours_A": {"Mo": [2.75, 2.75, 2.9]}}, {"hop": "climbed", "top_eV": 2.34, "images_height_A": [2.1, 1.83, 1.54, 0.92, 0.0, -1.02, -1.57, -1.81, -2.1], "images_eV": [0.0, 0.58, 1.83, 2.01, 2.36, 1.97, 1.83, 0.78, 0.0], "images_cell_moment_muB": [1.0, 1.0, 1.0, 1.0, 1.0, 1.0, 1.0, 1.0, 1.0]}, {"minimum_eV": 0.0, "height_A": -2.1, "nearest_neighbours_A": {"Mo": [2.75, 2.75, 2.9]}}], "crosses_this_far_from_the_axis_A": 1.4, "higher_paths_tops_eV": [2.51]}, "structures": {"about": "Cartesian positions in Å, from r²SCAN+rVV10, of the guest and of 24 of the sheet's atoms about its way.", "cell": [[14.276, 8.242, 0.0], [-14.276, 8.242, 0.0], [0.0, 0.0, 17.0]], "empty": ["Mo 4.66 -0.88 0.00", "Mo 3.05 1.74 0.00", "S -3.13 3.54 1.55", "S -3.13 3.54 -1.55", "Mo 0.00 1.65 0.00", "S 0.00 3.32 1.59", "S 0.00 3.32 -1.59", "Mo -3.07 -3.56 0.00", "S -1.51 -4.49 1.54", "S -1.51 -4.49 -1.54", "Mo 0.00 -3.51 0.00", "S 1.51 -4.49 1.54", "S 1.51 -4.49 -1.54", "Mo -1.57 -0.68 0.00", "Mo 3.07 -3.56 0.00", "Mo 1.57 -0.68 0.00", "S 2.95 -1.66 1.58", "S 2.95 -1.66 -1.58", "Mo -4.66 -0.88 0.00", "S -2.95 -1.66 1.58", "S -2.95 -1.66 -1.58", "S -4.67 0.93 1.55", "S -4.67 0.93 -1.55", "Mo -3.05 1.74 0.00"], "landing_from_above": ["Ag 0.00 -1.49 2.11", "Mo 4.68 -0.88 -0.01", "Mo 3.05 1.73 0.00", "S -3.13 3.54 1.55", "S -3.12 3.54 -1.55", "Mo -0.02 1.59 0.01", "S 0.00 3.29 1.60", "S 0.00 3.28 -1.58", "Mo -3.08 -3.55 0.01", "S -1.52 -4.47 1.55", "S -1.51 -4.46 -1.54", "Mo 0.00 -3.49 0.01", "S 1.52 -4.47 1.55", "S 1.51 -4.46 -1.54", "Mo -1.58 -0.66 0.02", "Mo 3.08 -3.56 0.00", "Mo 1.58 -0.68 0.02", "S 3.00 -1.66 1.59", "S 2.96 -1.66 -1.58", "Mo -4.68 -0.88 -0.01", "S -2.99 -1.65 1.59", "S -2.95 -1.66 -1.58", "S -4.68 0.94 1.54", "S -4.67 0.94 -1.56", "Mo -3.06 1.73 0.00"], "top_of_the_path": ["Ag -0.41 -1.29 0.00", "Mo 4.83 -0.92 0.00", "Mo 3.28 1.60 0.00", "S -3.13 3.83 1.66", "S -3.13 3.83 -1.66", "Mo -0.48 1.82 0.00", "S -0.06 3.47 1.56", "S -0.06 3.47 -1.56", "Mo -3.11 -3.67 0.00", "S -1.54 -4.55 1.58", "S -1.54 -4.55 -1.58", "Mo 0.09 -3.84 0.00", "S 1.65 -4.56 1.60", "S 1.65 -4.56 -1.60", "Mo -2.65 -0.19 0.00", "Mo 3.12 -3.60 0.00", "Mo 1.94 -0.36 0.00", "S 3.07 -1.64 1.57", "S 3.07 -1.64 -1.56", "Mo -4.98 -1.13 0.00", "S -3.25 -1.85 1.59", "S -3.25 -1.85 -1.59", "S -4.46 0.84 1.50", "S -4.46 0.85 -1.50", "Mo -3.04 2.22 0.00"]}, "run_times": ["relaxation with r²SCAN+rVV10 in our DFT code (3 atoms): 6 s on 8 vCPUs (AMD EPYC).", "starting structures, relaxed by the learned potential PET-MAD-S 1.6 (75 atoms): 55 s on 4 vCPUs (AMD EPYC).", "r²SCAN+rVV10 relaxations in our DFT code, with searches for lower electronic states, 24 runs (75 to 76 atoms): 356 to 1,198 s each on 16 vCPUs (AMD EPYC, Intel Xeon).", "a search for resting places and paths, by the learned potential PET-MAD-S 1.6 (76 atoms): 1,019 s on 8 vCPUs (AMD EPYC).", "r²SCAN+rVV10 climbing elastic band in our DFT code, with a search for lower electronic states at its top, 2 runs (76 atoms): 2,528 to 3,754 s each on 16 vCPUs (AMD EPYC).", "single points in our DFT code, with searches for lower electronic states, by r²SCAN+rVV10, rev-vdW-DF2, RPBE, 4 runs (1 to 76 atoms): 30 to 1,312 s each on 16 vCPUs (AMD EPYC).", "HSE06+rVV10 single point in our DFT code, started from r²SCAN+rVV10's, with searches for lower electronic states, 3 runs (75 to 76 atoms): 49 to 72 s each on one H200.", "single points in our DFT code, with searches for lower electronic states, by r²SCAN+rVV10 (75 atoms): 700 s on 16 vCPUs (AMD EPYC).", "HSE06+rVV10 single point in our DFT code, started from r²SCAN+rVV10's, with searches for lower electronic states (1 atoms): 14 s on one H100.", "r²SCAN+rVV10 relaxation of the solid metal in our DFT code (1 atoms): 7 s on 8 vCPUs (AMD EPYC)."]}